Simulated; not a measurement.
{"formula": "DyCo(CN)6·4H2O", "space_group": "Cmcm", "property": "relaxed structure and formation energy", "method": {"name": "r²SCAN+rVV10", "program": "our DFT code", "known_error": "On molecular and organic crystals with hydrogen in our tests, none with a Hubbard U, it put 14 formation energies 0.1 eV per atom below their measured enthalpies, and made volumes 5% too small, on average. Its competing phases and elements may have used one too. Put on one zero, their energies agreed within 0.13 meV per atom in nine of ten, but about one magnetic run in fifty ended in another state."}, "notes": ["A learned potential took the relaxation's first steps, and DFT finished it. No distortion of lower symmetry was looked for, except any that an order of spins or orbitals brings, so the crystal may be unstable against one.", "The hull is built from a list of measured and predicted phases of these elements, in the same method. Most of those were relaxed by a learned potential and then loosely by DFT, which in a few left the potential's cell as it was.", "The formation energy leaves out zero-point energy, which matters with so much hydrogen.", "A label such as C1 counts that element's sites, in the structure's order.", "Our list of phases has no other structure of this formula, so none was compared.", "Dy is calculated as trivalent, with its 4f electrons held in the core, so their moment and levels are left out. Its PAW file is pslibrary's, regenerated with an added f projector that was set by agreement with VASP.", "Holding 4f in the core leaves false steps in formation energy from one lanthanide to the next. In our tests against measurement, and relative to La₂O₃, the sesquioxides in plain r²SCAN are bound too weakly by 0.4 eV for each Pr, 0.25 for Nd and 0.1 for Sm, and too strongly by up to 0.1 for Tb to Er and 0.2 for Tm. Gd's and Lu's, with 4f in the valence, are 0.15 and 0.2 too weak on that scale. The steps are smaller in alloys. The energy above the hull mostly cancels these steps. A frozen 4f shell overstates the lanthanides' contraction. In our r²SCAN tests against measured cells, insulators' volumes were typically 2% too large with Pr or Nd and 1 to 2% too small with Dy to Tm, against 0.5% too large with Y, La or Lu.", "The gap in r²SCAN+rVV10 is usually too narrow, but the 4f levels that are left out, above all Pr's and Tb's, can really lie inside a wide gap, and make the real one narrower still.", "r²SCAN puts the magnetic metals Cr, Fe and Co too low in energy beside many of their compounds, so this crystal's energy above the hull may be too high."], "values": {"formation_energy_eV_per_atom": -0.595, "energy_above_hull_meV_per_atom": 204, "band_gap_eV": 4.82, "gap_is_direct": false, "least_direct_gap_eV": 4.85, "density_g_per_cm3": 2.48, "volume_Å3_per_atom": 11.6, "magnetic_order_without_4f_moments": "none", "dimensions_of_bonding": 3, "is_polar": false, "nearest_neighbours_Å": {"O–H": 0.97, "C–N": 1.16, "Co–C": 1.86, "Dy–O": 2.31}, "neighbours": {"Dy": "2 O at 2.31 Å and 6 N (4 at 2.42 and 2 at 2.47 Å) [DyO₂N₆ square antiprism]", "Co": "6 C at 1.86 Å [CoC₆ octahedron]", "C1 and C2": "1 N at 1.16 Å and 1 Co at 1.86 Å (N–C–Co 178 to 180°)", "O1": "2 H at 0.97 Å (107° apart)", "O2": "2 H at 0.98 Å (107° apart) and 1 Dy at 2.31 Å", "N1 and N2": "1 C at 1.16 Å and 1 Dy at 2.42 to 2.47 Å", "H1": "1 O at 0.97 Å, facing 1 N at 2.04 Å (O–H···N 169°)", "H2": "1 O at 0.97 Å, facing 2 N at 2.46 Å (O–H···N 137°)", "H3": "1 O at 0.98 Å, facing 1 O at 1.80 Å (O–H···O 168°)"}, "lowest_mixture_of_other_formulas": [{"formula": "C3H6N6", "space_group": "P2_1/c", "share_of_atoms": 0.505, "formation_energy_eV_per_atom": -0.23}, {"formula": "NH4CH2O2N", "space_group": "Ibam", "share_of_atoms": 0.159, "formation_energy_eV_per_atom": -0.731, "structure_is_from": "the Materials Project"}, {"formula": "Dy(CO3)(OH)", "space_group": "P2_12_12_1", "share_of_atoms": 0.135, "formation_energy_eV_per_atom": -2.412, "structure_is_by_analogy": true}, {"formula": "C", "share_of_atoms": 0.086}, {"formula": "Dy2O2(CO3)", "space_group": "Cmcm", "share_of_atoms": 0.077, "formation_energy_eV_per_atom": -3.149, "structure_is_from": "the Materials Project"}, {"formula": "Co", "share_of_atoms": 0.038}], "energy_above_that_mixture_meV_per_atom": 204}, "measured": ["Measured at 300 K: a = 7.315 Å, b = 12.682 Å and c = 13.546 Å (Xin et al., Journal of the American Chemical Society, 2019; COD 4127331). The relaxed volume is 4.0% smaller. In the measured cell, the relaxed fractional coordinates put every atom within 0.13 Å of its measured place.", "Measured: volume 12.08 Å³/atom (300 K, diffraction)."], "structure": {"cell": {"a": 7.26, "b": 12.423, "c": 13.37}, "sites": [["Dy", "4c", 0, 0.3237, 0.25], ["Co", "4a", 0, 0, 0], ["C", "8f", 0, 0.1366, 0.0564], ["C", "16h", 0.1827, 0.0443, 0.5887], ["O", "8f", 0, 0.345, 0.6014], ["O", "8g", 0.2456, 0.7114, 0.25], ["N", "8f", 0, 0.222, 0.0917], ["N", "16h", 0.2009, 0.4263, 0.1414], ["H", "8f", 0, 0.3143, 0.5344], ["H", "8f", 0, 0.4224, 0.5934], ["H", "16h", 0.1716, 0.306, 0.691]], "relaxed_in": "r²SCAN+rVV10", "before_relaxation": {"source": "a measured one from the Crystallography Open Database", "space_group": "Cmcm", "cell": {"a": 7.315, "b": 12.682, "c": 13.546}, "sites": [["Dy", "4c", 0, 0.3247, 0.25], ["Co", "4a", 0, 0, 0], ["C", "8f", 0, 0.1342, 0.0608], ["C", "16h", 0.1838, 0.0467, 0.5882], ["O", "8f", 0, 0.3437, 0.5985], ["O", "8g", 0.2391, 0.7188, 0.25], ["N", "8f", 0, 0.2162, 0.0986], ["N", "16h", 0.2026, 0.4235, 0.14], ["H", "8f", 0, 0.311, 0.537], ["H", "8f", 0, 0.416, 0.586], ["H", "16h", 0.175, 0.302, 0.693]]}}, "notes_on_the_results": {"notes": ["The formation energy is relative to hcp Dy (taken without spin, though weak 5d moments would lower it by about 20 meV per atom), ferromagnetic fcc Co (lower in r²SCAN+rVV10 than its usual form), graphite, O₂ molecules, N₂ molecules and H₂ molecules.", "The relaxed crystal is itself among the listed phases, and the Materials Project or the COD lists a sample in its space group.", "No moments survive from a start with parallel spins.", "The band gap is indirect, from the zone-boundary point k = (0.5, 0.5, 0) to the zone-boundary point k = (0, 1, 0). The least direct gap lies at the zone-boundary point k = (0.5, 0.5, 0). Here k is in the reciprocal axes of the conventional cell."]}, "run_times": {"relaxation_and_ground_state": ["The learned potential PET-OMat, first guess at the structure, which DFT may not use (52 atoms): 20 s on 4 vCPUs (AMD EPYC).", "Our DFT code, r²SCAN+rVV10 single point, 2 runs (52 atoms, 18 k-points, spin-polarised): 15 s each on 16 vCPUs (AMD EPYC).", "Our DFT code, r²SCAN+rVV10 relaxation, 2 runs (52 atoms): 19 s (60 k-points, 2 steps) and 27 s (18 k-points, 7 steps) on 16 vCPUs (AMD EPYC).", "Our DFT code, r²SCAN+rVV10 single point with band energies, 2 runs (52 atoms, 16 k-points): 12 s (bands at 12 k-points) and 23 s (bands at 48 k-points) on 16 vCPUs (AMD EPYC).", "Together these used 31 vCPU-minutes."]}}